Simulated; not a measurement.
{"formula": "SrCuZnF6", "space_group": "C2", "property": "band gap and magnetic moments under pressure", "method": {"name": "r²SCAN, from cells of slightly less and more volume with the shape and atoms relaxed, at 0 K", "program": "dft", "known_error": "In our tests of r²SCAN on nine mostly stiff crystals without moments, the gap's dE/d ln V was on average 1.0 eV from the measured one and its dE/dP 7 meV per GPa, though a soft crystal's error per GPa can be many times that, and those tests say nothing of a magnet's slopes."}, "notes": ["The remaining notes are on the crystal's structure and ground state.", "r²SCAN can choose the wrong magnetic order, or give one to a crystal that really has none."], "caution": "The crystal's structure or ground state is in some doubt; see the notes after the results.", "values": {"gap_slope_with_pressure_meV_per_GPa": -34.8, "gap_slope_with_log_volume_eV": 1.9, "least_direct_gap_slope_with_log_volume_eV": 1.81, "log_moment_slope_with_log_volume": 0.15, "hydrostatic_bulk_modulus_GPa": 54.6}, "structure": {"cell": {"a": 11.26, "b": 8.674, "c": 5.538, "beta": 114.4}, "sites": [["Sr", "2a", 0, 0, 0], ["Sr", "2b", 0, 0.3994, 0.5], ["Cu", "4c", 0.2395, 0.6207, 0.1924], ["Zn", "4c", 0.2361, 0.7789, 0.6859], ["F", "4c", 0.1216, 0.1708, 0.3731], ["F", "4c", 0.1407, 0.946, 0.7758], ["F", "4c", 0.1419, 0.6079, 0.7591], ["F", "4c", 0.1428, 0.4715, 0.2769], ["F", "4c", 0.1479, 0.2478, 0.9003], ["F", "4c", 0.1503, 0.7943, 0.2823]], "relaxed_in": "r²SCAN", "starting_structure": "a calculated one from the Alexandria database"}, "ground_state": {"method": "r²SCAN", "program": "dft", "energy_above_hull_meV_per_atom": 33, "band_gap_eV": 1.41, "magnetic_order": "ferromagnetic", "kind_of_order_is_decided_in_this_method": false}, "notes_on_the_results": {"notes": ["With 2% less and more volume (steps of 0.02 in ln V), and the shape and atoms relaxed, in the same magnetic order, the pressure changes by +1.16 and −1.03 GPa, which is a bulk modulus of 54.6 GPa. Each 1% of volume changes a by 0.54%, b by 0.26% and c by 0.14%, and the angles too.", "The r²SCAN gap changes by −35 meV when squeezed and by +41 meV when stretched, so dE/d ln V is 1.90 eV and dE/dP is −34.8 meV per GPa.", "The least direct gap changes by −33 meV when squeezed and by +40 meV when stretched, so its dE/d ln V is 1.81 eV and its dE/dP is −33.2 meV per GPa.", "The integral of the spin density's size, which is 0.12 μB per atom, changes by −0.27% when squeezed and by +0.32% when stretched, so d ln m/d ln V is 0.15. The net moment doesn't change.", "The remaining notes are on the crystal's structure and ground state.", "The crystal's relaxation began in space group P312 with 9 atoms in the primitive cell, and didn't keep that symmetry.", "The magnetic order is undecided, since the lowest states are too close to rank with confidence.", "Without a U, the gap in r²SCAN of a compound with moments on an open d shell can be several times too narrow."]}, "run_times": {"this_property": ["r²SCAN relaxation in a fixed cell, 7 runs (36 atoms, 96 k-points, spin-polarised): from 2.4 min (4 steps) to 3.9 min (5 steps) on 16 vCPUs (AMD EPYC), summing to 21 min.", "r²SCAN single point, 3 runs (18 atoms, 175 k-points, spin-polarised): 25 to 26 s each on 16 vCPUs (AMD EPYC), summing to 76 s.", "r²SCAN single point with band energies, 3 runs (18 atoms, 175 k-points, spin-polarised): from 44 s (bands at 60 k-points) to 49 s (bands at 59 k-points) on 16 vCPUs (AMD EPYC), summing to 2.3 min.", "Together these used 6.6 vCPU-hours."]}}